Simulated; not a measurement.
{"formula": "Y2O2(SO4)", "space_group": "C2/c", "property": "refractive index and optical absorption", "method": {"name": "r²SCAN by independent particles, moved to HSE06's gap, without excitons, local fields, phonons or spin–orbit coupling", "program": "dft", "known_error": "In our tests on 54 crystals with direct gaps over 1.2 eV, it missed the refractive index measured below the gap by 3% on average, while Abbe numbers were about a quarter too high, and absorption near the edge was often only half the measured."}, "notes": ["The onsets share the error of HSE06's gap. In our tests on 19 crystals other than halides to which it gave over 6 eV, HSE06 missed the measured gap, mostly an edge of absorption, by 0.65 eV on average, and was usually too narrow.", "The remaining notes are on the crystal's structure and ground state.", "The gap in r²SCAN is typically 20 to 30% too narrow, by our tests."], "structure": {"cell": {"a": 13.374, "b": 4.154, "c": 8.022, "beta": 108.01}, "sites": [["Y", "8f", 0.1718, 0.0092, 0.0847], ["S", "4e", 0, 0.4443, 0.25], ["O", "8f", 0.0002, 0.2322, 0.3996], ["O", "8f", 0.095, 0.3557, 0.7986], ["O", "8f", 0.2453, 0.4807, 0.623]], "relaxed_in": "r²SCAN", "starting_structure": "a calculated one from the Open Quantum Materials Database"}, "values": {"refractive_index_at_long_wavelengths": 1.84, "electronic_permittivity": 3.39, "refractive_index_at_589_nm": 1.86, "refractive_index_at_589_nm_by_polarisation": {"perpendicular to the bc plane": 1.83, "along c": 1.88, "along b": 1.88}, "birefringence_at_long_wavelengths": 0.052, "birefringence_at_589_nm": 0.056, "abbe_number": 60, "onset_of_direct_absorption_at_1_per_μm_eV": 7.07, "onset_above_band_gap_eV": 0.1, "onset_of_direct_absorption_at_10_per_μm_eV": 7.35, "direct_absorption_at_589_nm_per_μm": 0, "efficiency_of_an_ideal_solar_cell_0.5_μm_thick_by_direct_absorption_percent": 0.0}, "ground_state": {"method": "r²SCAN", "program": "dft", "energy_above_hull_meV_per_atom": 0, "magnetic_order": "none"}, "notes_on_the_results": {"notes": ["Every transition is moved up by 1.09 eV, which makes the least direct gap 7.05 eV, as in HSE06. The band gap in HSE06 is 6.97 eV, and without phonons nothing is absorbed between the two.", "The transition across r²SCAN's least direct gap, at Γ, is allowed: its Kane energy 2|p|²/m is 1.17 eV, as a mean over polarisations. Another strong transition lies only 0.07 eV higher, and isn't counted.", "Some polarisation reaches 1 per μm at 7.05 eV, and at 7.88 eV all of them do, a spread of 0.84 eV. The first polarisation lies along c and the last perpendicular to the bc plane, 88° apart.", "Up to 14 eV, the mean ε₂, smoothed, has peaks of 1.6 at 7.7 eV and 6.6 at 11.0 eV."]}, "run_times": {"this_property": ["HSE06 single point with band energies (18 atoms, 30 k-points, bands at 6 k-points): 18 s on 16 vCPUs (AMD EPYC).", "r²SCAN single point with independent-particle optics, 2 runs (18 atoms, 100 k-points): 17 s (1 k-point for the optics, 55 empty bands) and 5.3 min (72 empty bands) on 4 vCPUs (AMD EPYC).", "Together these used 27 vCPU-minutes."]}}